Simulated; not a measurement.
{"formula": "Ti2CS", "space_group": "P6_3/mmc", "property": "the elastic constants, and the bulk, shear and Young's moduli, in a hybrid", "method": {"name": "small strains in a hybrid, starting from the crystal as relaxed in B3LYP", "program": "dft", "run_in": "B3LYP", "as_run": ["The DFT code strained the relaxed crystal in B3LYP. Its stresses are corrected for a coarse k-mesh by runs of r²SCAN. r²SCAN has next to no gap there, so that correction is rough. With unscreened exchange a metal's shear constants may be further off."], "in_general": "The crystal is strained slightly along each independent direction, in the hybrid that relaxed it and its own magnetic order. Each cell's atoms are relaxed on a coarse k-mesh, and r²SCAN's change of stress on a fine one corrects for that, except in a magnetic or correlated insulator, or where a strain nearly closes r²SCAN's gap. The moduli are Hill's means at 0 K. The DFT code relaxes the crystal and each strained cell's atoms, and gives the stresses. Our own scripts combine them and fit the constants.", "caveats": ["Those differ slightly, which adds to the error of any difference between the runs, and can by itself fail a check."]}, "caution": "Some of these results are doubtful; see the notes after them.", "values": {"bulk_modulus_in_GPa": 180, "shear_modulus_in_GPa": 125, "Young's_modulus_in_GPa": 305}, "structure": {"cell": {"a": 3.222, "c": 11.284}, "sites": [["Ti", "4f", "1/3", "2/3", 0.5977], ["C", "2a", 0, 0, 0], ["S", "2c", "1/3", "2/3", 0.25]], "relaxed_in": "B3LYP", "starting_structure": "a measured one from the Crystallography Open Database"}, "notes_on_the_results": {"notes": ["The DFT code strained the relaxed crystal in B3LYP. Its stresses are corrected for a coarse k-mesh by runs of r²SCAN. r²SCAN has next to no gap there, so that correction is rough. With unscreened exchange a metal's shear constants may be further off.", "Elastic constants in GPa (atoms relaxed under strains of about 2%, x along a and y in the plane of a and b): C₁₁ = 324, C₁₂ = 115, C₁₃ = 93.9, C₃₃ = 365, C₄₄ = 146.", "A polycrystal, by Hill's mean: bulk modulus 180 GPa, shear modulus 125 GPa, Young's modulus 305 GPa, Poisson's ratio 0.22.", "With 243 k-points on the coarse mesh in place of 192, the bulk and shear moduli are 180 and 127 GPa, and single strains' stiffnesses move by up to 3%.", "Held at the hybrid's lattice and not its own, and with its atoms relaxed, r²SCAN gives a bulk modulus of 175 GPa and a shear modulus of 134 GPa."], "on_the_method": {"caveats": ["With 243 k-points on the coarse mesh in place of 192, the bulk and shear moduli are 180 and 127 GPa, and single strains' stiffnesses move by up to 3%."]}}, "run_times": {"this_calculation": ["r²SCAN relaxation in a fixed cell for the elastic constants, 5 runs (8 atoms, 2,646 k-points): from 12 s to 68 s (both of those: 4 steps) on 16 vCPUs (AMD EPYC), summing to 2.7 min.", "B3LYP relaxation in a fixed cell for the elastic constants, 4 runs (8 atoms, 192 k-points): from 1.7 min (4 steps) to 3.6 min (5 steps) on 16 vCPUs (AMD EPYC), summing to 10 min.", "r²SCAN single point for the elastic constants, 8 runs (8 atoms): from 9 s (192 k-points) to 15 s (243 k-points) on 4 vCPUs (Intel Xeon), summing to 98 s.", "r²SCAN single point for the elastic constants, 2 runs (8 atoms, 2,646 k-points): 25 to 26 s each on 4 vCPUs (Intel Xeon).", "r²SCAN single point for the elastic constants, 2 runs (8 atoms, 2,646 k-points): 29 to 30 s each on 16 vCPUs (Intel Xeon).", "B3LYP single point for the elastic constants, 4 runs (8 atoms, 243 k-points): 28 s to 2.5 min each on 16 vCPUs (Intel Xeon), summing to 6.1 min.", "Together these used 5.6 vCPU-hours."]}}